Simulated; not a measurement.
{"formula": "Sr3Pt2Au", "space_group": "Cmmm", "property": "Bader charges", "method": {"name": "r²SCAN, with Bader's analysis of the density", "program": "our DFT code", "known_error": "In our tests on over 100 crystals, our DFT code's and VASP's mean charges of an element differed by 0.01 e in the median, and by about 0.3 e at most, in perchlorates, where our DFT code's match a calculation with all the electrons."}, "notes": ["A Bader charge is not an oxidation state: in a salt it's usually smaller, and in an alloy it also counts how the atoms share the space.", "Our own script averages the atoms' charges, and gives any maximum of the density on a bond between two like atoms of a non-metal or metalloid to those atoms.", "Electrons between the atoms, as in an electride, count as an atom's unless the density has a maximum there.", "The values leave out spin–orbit coupling."], "structure": {"cell": {"a": 5.253, "b": 15.669, "c": 3.714}, "sites": [["Sr", "2a", 0, 0, 0], ["Sr", "4i", 0, 0.327, 0], ["Pt", "4j", 0, 0.1628, 0.5], ["Au", "2c", 0.5, 0, 0.5]], "relaxed_in": "r²SCAN", "starting_structure": "a calculated one from the Alexandria database"}, "values": {"mean_charges_e": {"Sr": 1.36, "Pt": -1.48, "Au": -1.12}, "mean_basin_volumes_Å3": {"Sr": 18.2, "Pt": 33.0, "Au": 32.2}}, "ground_state": {"method": "r²SCAN", "program": "our DFT code", "energy_above_hull_meV_per_atom": 73, "magnetic_order": "none"}, "run_times": {"this_property": ["Our DFT code, r²SCAN single point with Bader charges (6 atoms, 560 k-points): 22 s on 4 vCPUs (AMD EPYC)."]}}